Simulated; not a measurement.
{"formula": "FrZn3F9", "space_group": "P6/mmm", "property": "electric field gradients and quadrupole couplings", "method": {"name": "r²SCAN", "program": "dft", "known_error": "In our tests on 74 crystals, 83 quadrupole couplings of various elements lay typically 10% from the measured ones, and within 25% four times in five, though small ones can be far off."}, "notes": ["The gradients are for atoms at rest. Vzz is the tensor's principal value of largest size. A coupling is the size of eQVzz/h, for the isotope's tabulated quadrupole moment Q (Stone, IAEA, INDC(NDS)-0833, 2021). A site's number counts its element's sites in the structure's order.", "We haven't compared a gradient at Fr with measurement, so the known error doesn't cover it.", "The values leave out spin–orbit coupling.", "The remaining notes are on the crystal's structure and ground state.", "Nearly all the compounds of Fr from which the hull is built are copies of like elements' compounds, so a missing competing phase is likelier than usual."], "caution": "Some of these results are doubtful; see the notes after them.", "structure": {"cell": {"a": 7.424, "c": 3.874}, "sites": [["Fr", "1a", 0, 0, 0], ["Zn", "3g", 0.5, 0, 0.5], ["F", "3f", 0.5, 0, 0], ["F", "6m", 0.2055, 0.411, 0.5]], "relaxed_in": "r²SCAN", "starting_structure": "a guess, made by putting other elements into another crystal's structure, with its cell estimated from like compounds, by learned potentials and a fit to DFT's volumes"}, "values": {"sites": {"Fr": {"Vzz_1e21_V_per_m2": 13.4, "asymmetry": 0.0}, "Zn": {"Vzz_1e21_V_per_m2": 1.47, "asymmetry": 0.68, "Vzz_axis": "along c (towards a neighbouring F)", "isotope": "67Zn", "quadrupole_coupling_size_MHz": 4.35, "highest_NQR_line_MHz": 1.21}, "F1": {"Vzz_1e21_V_per_m2": 21.2, "asymmetry": 0.05}, "F2": {"Vzz_1e21_V_per_m2": 17.6, "asymmetry": 0.18}}}, "ground_state": {"method": "r²SCAN", "program": "dft", "energy_above_hull_meV_per_atom": 0, "magnetic_order": "none"}, "notes_on_the_results": {"notes": ["At Zn, a coarser mesh of k-points changes the gradient by 16%.", "At Fr, F1 and F2, a coarser mesh of k-points may change the gradient by up to a quarter, or by 0.04 × 10²¹ V/m² where it is small.", "The remaining notes are on the crystal's structure and ground state.", "By the formula's charges, its anions' p bands have holes, which r²SCAN tends to spread too far. A real crystal would probably trap those, on single anions or between two, and so have a gap."]}, "run_times": {"this_property": ["r²SCAN single point with electric field gradients (13 atoms, 1,377 k-points): 6 s on 16 vCPUs (AMD EPYC).", "r²SCAN single point with electric field gradients (13 atoms, 637 k-points): 38 s on 4 vCPUs (Intel Xeon).", "Together these used 4.1 vCPU-minutes."]}}